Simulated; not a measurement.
{"formula": "BaPdIn2Si", "space_group": "I4mm", "property": "band gap", "method": {"name": "HSE06, without phonons or spin–orbit coupling", "program": "dft", "known_error": "In our tests HSE06 closed several narrow gaps, of up to 0.3 eV, and an optical one of 0.75 eV. A zero can also be false where the real crystal has a lower symmetry."}, "structure": {"cell": {"a": 4.62, "c": 11.453}, "sites": [["Ba", "2a", 0, 0, 0], ["Pd", "2a", 0, 0, 0.3788], ["In", "4b", 0, 0.5, 0.2473], ["Si", "2a", 0, 0, 0.5905]], "relaxed_in": "r²SCAN", "starting_structure": "a calculated one from the Open Quantum Materials Database"}, "values": {"band_gap_eV": 0.0, "band_gap_with_spin_orbit_eV": null}, "ground_state": {"method": "r²SCAN", "program": "dft", "energy_above_hull_meV_per_atom": 56, "band_gap_eV": 0.0, "magnetic_order": "none"}, "notes_on_the_results": {"notes": ["HSE06 with spin–orbit coupling wasn't run, since so plain a metal would have no gap with it either."]}, "run_times": {"this_property": ["HSE06 single point with band energies (5 atoms, 147 k-points, bands at 8 k-points): 17 s on 16 vCPUs (Intel Xeon)."]}}